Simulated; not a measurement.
{"formula": "BaIn2PaCl8", "space_group": "Pmmm", "property": "magnetic ground state among collinear orders", "method": {"name": "r²SCAN+rVV10", "program": "dft", "known_error": "On compounds of Ce, Yb and the actinides in our tests, it told rightly whether a magnet has a net moment or is an antiferromagnet in 29 of 41, and gave moments to 30 of 43 that have no magnetic order. Its competing phases and elements may have used any of our builds. Put on one zero, their energies agreed within 0.13 meV per atom in nine of ten, but about one magnetic run in fifty ended in another state."}, "notes": ["The moments are spins alone, and a site's is that within a sphere whose radius is about 0.4 of its atom's shortest bond.", "The values with spin–orbit coupling rest on a further run, with no atom moved and the spins started along c. All the others leave it out.", "Few compounds of Pa have been made, so a missing competing phase is likelier than usual.", "A partly filled 5f shell has several states in r²SCAN, and a calculation can end in one that is up to 0.1 eV per atom above the lowest, with another gap and another ranking of the magnetic orders.", "The moments on protactinium are the spins alone, without the orbital moment, which opposes the spin and is usually as large or larger. The real moments on protactinium, and their order, may be quite different, or they may vanish.", "r²SCAN puts the filled 5f levels of protactinium too high and the empty ones too low, so the real gap may be much wider than r²SCAN's, as it was by 1.5 to 2 eV in our tests of three dioxides.", "With spin–orbit coupling a gap in r²SCAN+rVV10 is usually too narrow, so it needn't be nearer the real one than the gap without."], "caution": "Some of these results are doubtful; see the notes after them.", "structure": {"cell": {"a": 4.923, "b": 7.475, "c": 9.802}, "sites": [["Ba", "1a", 0, 0, 0], ["In", "2t", 0.5, 0.5, 0.2458], ["Pa", "1c", 0, 0, 0.5], ["Cl", "2o", 0.5, 0.2518, 0], ["Cl", "2p", 0.5, 0.204, 0.5], ["Cl", "4u", 0, 0.2235, 0.2799]], "relaxed_in": "r²SCAN+rVV10", "starting_structure": "a calculated one from the Alexandria database"}, "values": {"magnetic_order": "antiferromagnetic", "kind_of_order_is_decided_in_this_method": true, "net_moment_μB_per_formula_unit": 0.0, "site_moments_μB": {"Pa": [0.93, -0.93]}, "with_spin_orbit": {"sizes_of_spin_moments_μB": {"Pa": 0.86}}, "without_it_on_the_same_k_points": {"sizes_of_spin_moments_μB": {"Pa": 0.93}}, "list_of_orders": [{"order": "the ground state's order (spins opposed in all of the Pa–Pa pairs at 4.93 Å, none at 7.47 Å and all at 9.80 Å)", "energy_meV_per_magnetic_atom": -3.2}, {"order": "spins opposed in all of the Pa–Pa pairs at 4.93 Å, none at 7.47 Å and none at 9.80 Å", "energy_meV_per_magnetic_atom": -3.2}, {"order": "spins opposed in all of the Pa–Pa pairs at 4.93 Å, all at 7.47 Å and all at 9.80 Å", "energy_meV_per_magnetic_atom": -3.2}, {"order": "spins opposed in all of the Pa–Pa pairs at 4.93 Å, all at 7.47 Å and none at 9.80 Å", "energy_meV_per_magnetic_atom": -3.2}, {"order": "parallel spins", "energy_meV_per_magnetic_atom": 0}]}, "ground_state": {"method": "r²SCAN+rVV10", "program": "dft", "energy_above_hull_meV_per_atom": 49}, "notes_on_the_results": {"notes": ["By their coarse meshes of k-points, the list's energies can be several meV off.", "The crystal's relaxation began in space group P2/m with 12 atoms in the primitive cell, and ended within 0.03 Å of the higher symmetry of space group Pmmm.", "The crystal's strongest bonds, judged by their lengths, formed layers before its relaxation, and now form a three-dimensional network.", "Spins are opposed in all of the Pa–Pa pairs at 4.92 Å. The spins form alternating (101) layers, 4.4 Å apart.", "This is the lowest state found from 13 collinear starts. The list's distances and energies, per Pa, are from rougher runs with fewer k-points, on the structure relaxed from parallel spins. With the two compared states relaxed and with the full k-points, this state lies 3.2 meV per Pa below parallel spins. The list leaves out further states, from 0.0 up.", "A run with spin–orbit coupling can settle in several states, so it was started both afresh and from the saved density of a run without the coupling. The start from the density gives the values with the coupling, since it ended 87 meV per Pa atom below the fresh start, which had a gap of 0.55 eV. These starts can't rule out a still lower state. Each run that read the density was on the DFT code, and its time includes a repeat of the run that saved it."]}}